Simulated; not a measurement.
{"material": "amorphous Ni₃₄Zr₂₅Ti₂₄P₁₇", "family": "amorphous metals", "design": {"base": "Ni", "second": "P", "second_percent": 17, "third": "Ti", "third_percent": 24, "fourth": "Zr", "fourth_percent": 25}, "nominal_atomic_percent": {"Ni": 34.0, "P": 17.0, "Ti": 24.0, "Zr": 25.0}, "method": "One cell of this glass, which learned potentials quenched from the melt and DFT then relaxed. One cell's values scatter about the glass's. So fast a quench leaves more disorder than a real glass has, and the composition may really crystallise or unmix. VASP then calculated the cells in r²SCAN at one k-point, without spin. A cell counts as relaxed if no force is over 0.15 eV/Å. For the moduli, our DFT code relaxed the atoms of this cell further, to a tolerance of 0.01 eV/Å, in r²SCAN at one k-point, at VASP's volume and with spin treated as in VASP. No atom moved by more than 0.03 Å. Our DFT code then relaxed the atoms again under each of six strains, at ±1%. A cell gives no moduli if an atom then moves by over 0.15 Å. One k-point is coarse for a metal, so a finer mesh could move the moduli either way. The moduli are Voigt's averages, an upper bound. Neighbours are counted within the mean of their solid-angle shells (but within 0.4 Å of the sum of their covalent radii for a pair of B or P with B, Si, P or Ge), and their means are over the atoms. The mean bond length averages each kind of bond's median. The formation energy is from the elements' crystals and molecules, whose runs had their own cutoff and k-meshes, with no correction.", "check_against_measurements": {"summary": "Against measurements on amorphous metals, this method's mean error, and its root-mean-square error in a change, were: density 3% high and 9% (31 cases); Young's modulus 9% low and 17% (58 cases, and 2 with no value). Over amorphous materials of all sorts, they were 1% high and 2% for 50 bond lengths, and 1% high and 13% for 53 coordination numbers. No formation energy or thermal conductivity was compared. Magnetisations were compared almost only for alloys rich in Fe, Co and Ni. The spins start parallel, so a dilute alloy can keep a moment here and really be no ferromagnet, as Co₄₅Y₅₅ did, with 0.12 T. Moduli for which DFT relaxed the atoms under strain, as here, weren't compared with measurements. In those that were, a learned potential proposed how the atoms shift, which relaxes them less fully, and so gives stiffer values. So this record's method is probably further below measured moduli, on average, than that comparison shows.", "properties": {"density": {"bar": "missed, with an error in a change of 9%, against a bar of 5.5% and 80% for predicting no change", "least_change_taken_as_resolved": "10%"}, "Young's modulus": {"bar": "unchecked", "least_change_taken_as_resolved": "22%"}}}, "atoms_in_the_cell": {"Ni": 33, "P": 16, "Ti": 23, "Zr": 24}, "density_g_per_cm3": 6.458, "youngs_modulus_gpa": 110.363, "mean_coordination": 11.625, "mean_bond_length_angstrom": 2.786, "formation_energy_ev_per_atom": -0.618, "bulk_modulus_gpa": 146.413, "shear_modulus_gpa": 40.151, "failures": [], "structure_from_the_learned_potential": {"cubic_cell_side_angstrom": 11.391, "positions_angstrom": {"Ni": [[2.001, 9.737, 7.874], [9.675, 3.724, 3.528], [0.355, 7.611, 3.548], [3.322, 1.011, 3.804], [3.289, 11.061, 1.778], [3.605, 8.337, 0.907], [7.051, 9.607, 5.977], [7.672, 8.587, 1.188], [4.647, 1.182, 8.833], [6.503, 10.855, 9.446], [4.744, 7.749, 3.202], [6.678, 11.001, 0.613], [9.987, 0.244, 6.888], [5.692, 5.704, 4.203], [11.251, 4.617, 7.756], [11.057, 2.82, 5.978], [6.231, 8.645, 8.028], [1.888, 2.745, 4.73], [2.612, 6.617, 10.865], [6.869, 6.366, 2.163], [1.412, 2.236, 7.363], [1.403, 6.196, 7.04], [3.098, 8.92, 9.996], [7.748, 2.9, 8.191], [8.783, 0.71, 9.068], [5.108, 8.046, 5.737], [1.817, 5.072, 9.16], [1.519, 0.742, 0.26], [9.758, 7.192, 4.861], [8.147, 5.513, 4.248], [10.227, 0.149, 4.332], [9.304, 4.543, 6.114], [9.218, 3.716, 0.991]], "P": [[4.794, 6.561, 10.492], [7.824, 7.246, 8.948], [8.814, 3.457, 10.219], [2.584, 0.589, 8.238], [5.466, 3.44, 0.8], [11.209, 2.141, 3.922], [0.245, 9.857, 4.142], [10.981, 11.107, 0.673], [2.298, 4.41, 3.182], [5.42, 3.075, 8.231], [1.969, 4.563, 0.007], [3.119, 9.073, 5.965], [6.19, 1.659, 4.605], [5.006, 5.86, 6.308], [11.227, 7.489, 0.486], [11.031, 9.555, 7.481]], "Ti": [[8.886, 1.992, 5.245], [5.419, 1.138, 2.165], [4.345, 3.357, 4.056], [4.187, 4.156, 10.191], [8.747, 10.682, 11.035], [9.196, 7.912, 10.761], [9.483, 9.507, 5.516], [8.758, 5.057, 8.362], [6.182, 8.635, 10.46], [1.403, 6.329, 1.878], [1.454, 9.398, 0.458], [8.648, 9.637, 8.39], [0.86, 8.16, 5.909], [4.114, 1.616, 6.272], [0.295, 3.495, 1.783], [5.408, 9.562, 1.862], [1.036, 0.4, 2.68], [10.157, 7.114, 7.386], [10.289, 2.496, 8.293], [1.645, 2.578, 9.813], [4.489, 10.265, 7.773], [10.567, 1.913, 11.029], [5.962, 5.52, 8.518]], "Zr": [[4.925, 10.604, 4.701], [1.347, 0.115, 5.809], [6.627, 3.837, 6.016], [6.96, 0.565, 7.051], [9.604, 6.073, 2.115], [6.738, 1.852, 10.578], [7.297, 8.144, 3.802], [7.23, 5.491, 11.188], [4.333, 5.698, 1.653], [0.165, 5.137, 4.828], [7.111, 3.671, 2.824], [2.566, 9.146, 3.286], [10.889, 5.095, 10.587], [0.691, 7.834, 9.293], [7.485, 6.914, 6.398], [3.939, 11.17, 10.764], [10.041, 9.275, 2.222], [3.557, 7.23, 8.079], [7.617, 11.054, 3.428], [3.05, 2.514, 1.358], [3.111, 4.148, 7.069], [9.329, 1.353, 2.044], [0.223, 11.217, 9.382], [3.042, 6.454, 4.719]]}}, "structure_relaxed_by_dft": {"cubic_cell_side_angstrom": 11.374, "positions_angstrom": {"Ni": [[1.996, 9.761, 7.817], [9.675, 3.695, 3.501], [0.372, 7.599, 3.503], [3.262, 0.992, 3.826], [3.328, 10.995, 1.766], [3.593, 8.305, 0.874], [7.051, 9.624, 5.961], [7.695, 8.522, 1.146], [4.479, 1.338, 8.859], [6.41, 10.879, 9.426], [4.756, 7.748, 3.254], [6.572, 10.962, 0.548], [9.945, 0.282, 6.882], [5.679, 5.641, 4.189], [11.21, 4.596, 7.736], [10.996, 2.823, 5.941], [6.254, 8.703, 8.009], [1.946, 2.832, 4.857], [2.477, 6.544, 10.848], [6.858, 6.365, 2.166], [1.352, 2.317, 7.387], [1.415, 6.139, 7.005], [2.974, 8.863, 9.976], [7.758, 2.953, 8.243], [8.774, 0.696, 9.127], [5.142, 8.062, 5.745], [1.775, 4.964, 9.106], [1.475, 0.71, 0.27], [9.764, 7.14, 4.822], [8.111, 5.491, 4.251], [10.24, 0.16, 4.311], [9.318, 4.617, 6.094], [9.229, 3.691, 1.016]], "P": [[4.689, 6.616, 10.517], [7.785, 7.276, 8.96], [8.8, 3.49, 10.206], [2.51, 0.616, 8.211], [5.445, 3.454, 0.813], [11.251, 2.138, 3.897], [0.262, 9.842, 4.146], [10.906, 11.037, 0.654], [2.342, 4.371, 3.183], [5.491, 3.104, 8.267], [1.935, 4.473, 0.01], [3.155, 9.081, 5.95], [6.279, 1.66, 4.627], [5.016, 5.875, 6.298], [11.238, 7.434, 0.517], [11.027, 9.562, 7.425]], "Ti": [[8.871, 1.989, 5.198], [5.441, 1.139, 2.167], [4.374, 3.28, 4.047], [4.163, 4.187, 10.18], [8.678, 10.649, 11.022], [9.295, 7.914, 10.669], [9.45, 9.498, 5.481], [8.799, 5.119, 8.374], [6.134, 8.602, 10.419], [1.395, 6.254, 1.914], [1.408, 9.366, 0.473], [8.674, 9.632, 8.365], [0.896, 8.165, 5.881], [4.124, 1.608, 6.276], [0.327, 3.449, 1.766], [5.432, 9.472, 1.851], [1.037, 0.374, 2.643], [10.185, 7.122, 7.268], [10.234, 2.467, 8.239], [1.701, 2.467, 9.837], [4.464, 10.301, 7.774], [10.5, 1.892, 11.004], [5.964, 5.553, 8.533]], "Zr": [[4.964, 10.615, 4.685], [1.257, 0.189, 5.823], [6.635, 3.835, 6.022], [6.965, 0.594, 7.134], [9.584, 6.027, 2.124], [6.688, 1.898, 10.547], [7.33, 8.126, 3.794], [7.251, 5.516, 11.146], [4.348, 5.709, 1.687], [0.169, 5.117, 4.804], [7.09, 3.669, 2.814], [2.591, 9.146, 3.299], [10.882, 5.091, 10.58], [0.697, 7.777, 9.24], [7.468, 6.934, 6.379], [3.88, 11.112, 10.707], [10.017, 9.259, 2.269], [3.586, 7.262, 8.039], [7.617, 11.018, 3.329], [3.074, 2.484, 1.343], [3.214, 4.111, 7.131], [9.329, 1.315, 2.036], [0.198, 11.146, 9.373], [3.043, 6.433, 4.733]]}}, "run_times": ["tight r²SCAN relaxation in our DFT code, 6 runs (96 to 104 atoms): 29 to 93 s each on 16 vCPUs (AMD EPYC, Intel Xeon).", "r²SCAN relaxations in our DFT code at a strain of each sign, 15 runs (96 to 104 atoms): 74 to 214 s each on 16 vCPUs (AMD EPYC, Intel Xeon)."]}